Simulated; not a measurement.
{"material": "Fm-3m PtIn₂(110) on Fm-3m LaTe(100)", "family": "joints between two conductors", "design": {"substrate": "LaTe", "film": "PtIn2", "fit": 1}, "method": "One abrupt interface between two stoichiometric slabs in vacuum, at 0 K, with the film strained to the substrate. Indices are on the axes of each space group's standard setting. Each crystal was relaxed beforehand in r²SCAN+rVV10 in VASP. The learned potential PET-MAD ranked its faces and endings, and with D3 chose the arrangement, and but for magnetic metals and some other magnets set the film's thinning and inner displacements and each slab's far face, which DFT holds as they are. r²SCAN+rVV10 in our DFT code (PAW, 480 eV, dipole correction) relaxed up to 6 Å on each side of the interface, and the same atoms of each slab alone, for up to three pairs of endings. The values are those of the pair with the highest work of separation less the cost of its two cuts, which is the potential's less what the bare slabs gain in DFT.", "check_against_measurements": {"summary": "The works were compared with published values for 30 pairs. The 6 pairs of solid elements, whose values rest on estimated surface energies, were 0.27 J/m² off (root mean square), but the 24 of a metal on a carbide, nitride or boride, mostly measured as liquid drops and then raised by 28% (the median by which the solid metals' calculated surface energies exceed their liquids' measured surface tensions), were 1.3 J/m² too high on average, and their differences hardly beat predicting none (1.15 against 1.26 J/m²). The work functions of 41 faces, nearly all of elements, were 0.31 eV off, and 0.11 eV too low on average. Works between other compounds, and the distance, are unchecked. About a fifth of the library was added after this comparison: most of its magnets, ordered alloys and semimetals, every crystal of over 24 atoms, and those with Pr, Nd or a noble gas.", "properties": {"work of separation": {"bar": "missed, with an error in a change of 1.18 J/m², against a bar of 0.45 and 1.44 for predicting no change", "least_change_taken_as_resolved": "1.45 J/m²"}, "contact potential": {"bar": "missed, with an error in a change of 0.41 eV, against a bar of 0.30 and 0.82 for predicting no change", "least_change_taken_as_resolved": "0.45 eV"}}}, "warnings": ["Nothing tests how far the two crystals would react in time, or whether this interface could be grown. Other faces, endings or oxygen contents can give very different values."], "substrate": {"formula": "LaTe", "space_group": "Fm-3m", "lattice_lengths_A": [6.466, 6.466, 6.466], "face": "(100)", "cells_in_the_ending": 1, "outer_planes_before_relaxing": "LaTe, LaTe at 3.2 Å", "on_the_relaxed_bare_face": "each element's outermost atom lies at a depth of 0.0 Å for Te and 0.4 Å for La", "bare_work_function_eV": 2.81}, "film": {"formula": "PtIn2", "space_group": "Fm-3m", "lattice_lengths_A": [6.387, 6.387, 6.387], "face": "(110)", "cells_in_the_ending": 1, "outer_planes_before_relaxing": "PtIn₂, PtIn₂ at 2.3 Å", "on_the_relaxed_bare_face": "each element's outermost atom lies at a depth of 0.0 Å for In and 0.2 Å for Pt", "note": "The lattice lengths are the unstrained crystal's, and the bare levels the strained film's.", "bare_work_function_eV": 4.48}, "fit": "3 cells of PtIn₂(110) on 4 of LaTe(100), with [001] along [001], in 83.6 Å² and 86 atoms; the film is strained by +1.2% and −4.5% in the plane and +2.2% along its normal", "values": {"work_of_separation_J_per_m2": 1.32, "shortest_distance_across_A": 2.89, "contact_potential_eV": 1.67}, "standard_errors": {}, "definitions": {"work_of_separation_J_per_m2": "The energy to part the interface into two relaxed slabs, with the film still strained.", "shortest_distance_across_A": "The shortest distance between an atom of the substrate and one of the film.", "contact_potential_eV": "The film's work function less the substrate's, on the bare faces that join."}, "search": ["the learned potential PET-MAD, with D3's dispersion, relaxed 32 placings, and has a work of separation of 1.37 J/m² for this one", "LaTe ends, before relaxing and in one cell of its face, in LaTe, LaTe at 3.2 Å", "PtIn₂ ends, before relaxing and in one cell of its face, in PtIn₂, PtIn₂ at 2.3 Å"], "other_endings": [], "bonding": "shortest distance across 2.89 Å (Pt–La, the film's atom first); contacts within 1.17 times their covalent radii and 0.7 Å of both atoms' shortest: Pt–La 2.4 per nm² at 2.89 Å, Pt–Te 1.2 per nm² at 3.00 Å, In–La 12.0 per nm² at 3.38–3.55 Å", "structure": {"cell_A": [[4.572, 4.572, 0.0], [-9.145, 9.145, 0.0], [0.0, 0.0, 38.4]], "symbols": "La Te La Te La Te La Te La Te La Te La Te La Te La Te La Te La Te La Te La Te La Te La Te La Te Pt In In Pt In In Pt In In Pt In In Pt In In Pt In In Pt In In Pt In In Pt In In Pt In In Pt In In Pt In In Pt In In Pt In In Pt In In Pt In In Pt In In Pt In In", "substrate_atoms": 32, "positions_from_the_learned_potential_A": [[-2.27, 6.85, 7.29], [-4.56, 4.56, 6.88], [-4.56, 4.57, 10.21], [-2.28, 6.85, 10.36], [-2.27, 6.87, 13.5], [-4.56, 4.59, 13.67], [-4.56, 4.6, 17.55], [-2.27, 6.88, 16.74], [-6.84, 6.85, 7.29], [-4.56, 9.14, 6.88], [-4.56, 9.14, 10.21], [-6.85, 6.85, 10.36], [-6.85, 6.87, 13.48], [-4.55, 9.15, 13.62], [-4.59, 9.19, 17.28], [-6.85, 6.88, 16.67], [-6.84, 11.42, 7.29], [-9.13, 9.14, 6.88], [-9.14, 9.14, 10.21], [-6.85, 11.43, 10.36], [2.3, 2.3, 13.42], [0.01, 0.01, 13.52], [-0.0, 0.02, 16.81], [2.29, 2.3, 16.53], [-2.27, 2.28, 7.29], [0.02, 4.56, 6.88], [0.01, 4.57, 10.21], [-2.28, 2.28, 10.36], [-2.28, 2.31, 13.47], [0.01, 4.59, 13.62], [0.04, 4.56, 17.29], [-2.28, 2.31, 16.67], [-3.03, 3.09, 31.35], [-0.35, 2.73, 31.52], [1.9, 4.98, 31.52], [0.78, 3.86, 29.17], [0.43, 6.56, 29.14], [-1.93, 4.21, 29.14], [-3.04, 3.1, 26.86], [-0.33, 2.76, 26.86], [1.87, 4.96, 26.85], [0.77, 3.86, 24.56], [0.43, 6.57, 24.57], [-1.94, 4.2, 24.56], [-3.06, 3.12, 22.3], [-0.34, 2.74, 22.27], [1.89, 4.98, 22.27], [0.75, 3.88, 20.01], [0.46, 6.6, 19.97], [-1.98, 4.18, 19.97], [-6.08, 6.14, 31.35], [-3.4, 5.78, 31.52], [-1.14, 8.03, 31.52], [-2.27, 6.91, 29.17], [-2.62, 9.61, 29.14], [-4.97, 7.25, 29.14], [-6.08, 6.14, 26.86], [-3.37, 5.81, 26.86], [-1.17, 8.01, 26.85], [-2.27, 6.91, 24.55], [-2.6, 9.61, 24.56], [-4.98, 7.24, 24.56], [-6.06, 6.12, 22.29], [-3.34, 5.84, 22.21], [-1.21, 7.97, 22.2], [-2.26, 6.91, 19.67], [-2.57, 9.64, 19.96], [-4.99, 7.19, 19.97], [0.02, 0.05, 31.35], [-6.44, 8.83, 31.52], [-4.19, 11.08, 31.52], [-5.32, 9.96, 29.17], [3.48, 3.51, 29.14], [1.12, 1.16, 29.14], [0.01, 0.05, 26.86], [-6.42, 8.85, 26.86], [-4.22, 11.06, 26.85], [-5.32, 9.95, 24.55], [3.48, 3.51, 24.58], [1.12, 1.15, 24.58], [0.01, 0.05, 22.3], [-6.44, 8.84, 22.27], [-4.2, 11.07, 22.27], [-5.29, 9.92, 20.0], [3.49, 3.51, 19.88], [1.11, 1.14, 19.88]], "relaxed_positions_A": [[-2.27, 6.85, 7.29], [-4.56, 4.56, 6.88], [-4.56, 4.57, 10.21], [-2.28, 6.85, 10.36], [-2.28, 6.87, 13.54], [-4.56, 4.59, 13.68], [-4.56, 4.6, 17.61], [-2.27, 6.89, 16.77], [-6.84, 6.85, 7.29], [-4.56, 9.14, 6.88], [-4.56, 9.14, 10.21], [-6.85, 6.85, 10.36], [-6.84, 6.86, 13.51], [-4.56, 9.16, 13.62], [-4.59, 9.21, 17.31], [-6.84, 6.88, 16.69], [-6.84, 11.42, 7.29], [-9.13, 9.14, 6.88], [-9.14, 9.14, 10.21], [-6.85, 11.43, 10.36], [2.3, 2.3, 13.44], [0.01, 0.01, 13.54], [0.01, 0.02, 16.86], [2.3, 2.31, 16.53], [-2.27, 2.28, 7.29], [0.02, 4.56, 6.88], [0.01, 4.57, 10.21], [-2.28, 2.28, 10.36], [-2.29, 2.31, 13.51], [0.01, 4.59, 13.62], [0.05, 4.56, 17.32], [-2.28, 2.31, 16.69], [-3.03, 3.09, 31.4], [-0.35, 2.73, 31.57], [1.91, 4.98, 31.57], [0.78, 3.86, 29.22], [0.43, 6.56, 29.18], [-1.93, 4.2, 29.18], [-3.03, 3.09, 26.9], [-0.32, 2.76, 26.9], [1.87, 4.96, 26.9], [0.78, 3.85, 24.59], [0.43, 6.57, 24.59], [-1.94, 4.2, 24.59], [-3.05, 3.11, 22.32], [-0.34, 2.74, 22.29], [1.89, 4.97, 22.29], [0.76, 3.87, 20.03], [0.46, 6.61, 20.0], [-1.98, 4.18, 20.0], [-6.08, 6.14, 31.4], [-3.39, 5.78, 31.57], [-1.14, 8.03, 31.57], [-2.27, 6.91, 29.22], [-2.62, 9.61, 29.18], [-4.97, 7.25, 29.18], [-6.08, 6.14, 26.9], [-3.37, 5.8, 26.9], [-1.17, 8.0, 26.9], [-2.27, 6.91, 24.58], [-2.61, 9.61, 24.58], [-4.97, 7.24, 24.58], [-6.07, 6.13, 22.32], [-3.34, 5.83, 22.23], [-1.2, 7.97, 22.23], [-2.27, 6.91, 19.77], [-2.57, 9.63, 20.0], [-5.0, 7.19, 20.0], [0.02, 0.04, 31.4], [-6.44, 8.83, 31.57], [-4.19, 11.08, 31.57], [-5.32, 9.95, 29.22], [3.48, 3.51, 29.18], [1.12, 1.16, 29.18], [0.01, 0.05, 26.9], [-6.42, 8.85, 26.9], [-4.22, 11.05, 26.9], [-5.32, 9.96, 24.59], [3.48, 3.51, 24.6], [1.12, 1.15, 24.6], [0.01, 0.04, 22.33], [-6.44, 8.83, 22.29], [-4.2, 11.07, 22.29], [-5.3, 9.93, 20.02], [3.49, 3.52, 19.91], [1.11, 1.14, 19.91]], "largest_force_eV_per_A": 0.069}, "run_times": ["structure search with the learned potential PET-MAD and D3 (86 atoms): 125 s on 16 vCPUs (AMD EPYC).", "r²SCAN+rVV10 relaxation of a slab in our DFT code, 3 runs (32 to 86 atoms): 56 to 262 s each on 16 vCPUs (AMD EPYC).", "r²SCAN+rVV10 single point of a slab in our DFT code, 3 runs (32 to 86 atoms): 55 to 265 s each on 16 vCPUs (AMD EPYC)."]}